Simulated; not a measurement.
{"formula": "BaIr2BP", "space_group": "I4mm", "property": "relaxed structure and formation energy", "method": {"name": "r²SCAN", "program": "our DFT code", "known_error": "On compounds other than oxides and halides in our tests, it missed measured formation enthalpies by 0.06 eV per atom and volumes by 1.6% on average. Its competing phases and elements may have used one too. Put on one zero, their energies agreed within 0.13 meV per atom in nine of ten, but about one magnetic run in fifty ended in another state."}, "notes": ["A learned potential took the relaxation's first steps, and DFT finished it. No distortion of lower symmetry was looked for, except any that an order of spins or orbitals brings, so the crystal may be unstable against one.", "The values with spin–orbit coupling rest on a further run, with no atom moved. All the others leave it out. In our tests on six compounds, our DFT code and VASP differed by 0.01 eV per atom on average in the coupling's effect on the formation energy.", "The hull is built from a list of measured and predicted phases of these elements, in the same method. Most of those were relaxed by a learned potential and then loosely by DFT, which in a few left the potential's cell as it was.", "In our tests the cohesive energies of 22 transition metals missed by 0.4 eV per atom on average, and a compound carries its elements' errors in proportion.", "The states at the Fermi level are averaged over about 0.1 eV.", "Our list of phases has no other structure of this formula, so none was compared."], "structure": {"cell": {"a": 3.941, "c": 12.062}, "sites": [["Ba", "2a", 0, 0, 0], ["Ir", "4b", 0, 0.5, 0.2475], ["B", "2a", 0, 0, 0.6781], ["P", "2a", 0, 0, 0.3515]], "relaxed_in": "r²SCAN", "before_relaxation": {"source": "a calculated one from the Open Quantum Materials Database", "space_group": "I4mm", "cell": {"a": 3.965, "c": 12.084}, "sites": [["Ba", "2a", 0, 0, 0], ["Ir", "4b", 0, 0.5, 0.2467], ["B", "2a", 0, 0, 0.677], ["P", "2a", 0, 0, 0.3522]]}}, "values": {"formation_energy_eV_per_atom": -0.811, "energy_above_hull_meV_per_atom": 0, "cohesive_energy_eV_per_atom": 5.98, "band_gap_eV": 0.0, "states_at_fermi_level_per_eV_per_atom": 0.23, "unenhanced_sommerfeld_coefficient_mJ_per_K2_per_mol_of_atoms": 0.55, "density_g_per_cm3": 9.99, "volume_Å3_per_atom": 18.73, "magnetic_order": "none", "formation_energy_with_spin_orbit_eV_per_atom": -0.792, "band_gap_with_spin_orbit_eV": 0.0, "states_at_fermi_level_with_spin_orbit_per_eV_per_atom": 0.24, "dimensions_of_bonding": 3, "is_polar": true, "nearest_neighbours_Å": {"Ir–B": 2.14, "Ir–P": 2.34, "Ba–P": 3.31}, "neighbours": {"Ba": "4 P at 3.31 Å [BaP₄, all to one side, with angles of 73 and 115°]", "Ir": "2 B at 2.14 Å, 2 P at 2.34 Å and 4 Ir at 2.79 Å", "B": "4 Ir at 2.14 Å", "P": "4 Ir at 2.34 Å and 4 Ba at 3.31 Å"}, "shortest_distances_of_other_pairs_Å": {"Ba–B": 3.52, "Ba–Ir": 3.58, "Ba–Ba": 3.94}, "lowest_mixture_of_other_formulas": [{"formula": "BaIr2B2", "space_group": "I4/mmm", "share_of_atoms": 0.5, "formation_energy_eV_per_atom": -0.604, "structure_is_from": "the Materials Project"}, {"formula": "BaIr2P2", "space_group": "C2/c", "share_of_atoms": 0.5, "formation_energy_eV_per_atom": -1.009, "structure_is_from": "Alexandria"}], "energy_above_that_mixture_meV_per_atom": -5}, "notes_on_the_results": {"notes": ["Through its 4 P, Ba shares edges with 4 Ba, and corners with 4 Ba (Ba–P–Ba 115°). That count leaves out Ir and B.", "The strongest bonds, judged by their lengths, form a three-dimensional network only if contacts that aren't among the listed neighbours are counted too, of which the shortest is Ba–Ir at 3.58 Å.", "The formation energy is relative to bcc Ba, fcc Ir, α-rhombohedral B and black P (measured enthalpies usually start from red P or else from white P, which lies higher).", "The BaIr₂P₂ in the mixture lies 28 meV per atom below a measured form, which is in space group I4/mmm (COD 1531850).", "No lower state came from starting with parallel spins.", "Its electrons could fill whole bands, but these overlap the next by at least 1.17 eV."]}, "run_times": {"relaxation_and_ground_state": ["The learned potential PET-MAD, first guess at the structure, which DFT may not use (5 atoms): 9 s on 4 vCPUs (Intel Xeon).", "Our DFT code, r²SCAN single point, 5 runs (5 atoms): from 8 s (400 k-points, light settings) to 15 s (400 k-points, spin-polarised, light settings) on 4 vCPUs (AMD EPYC), summing to 59 s.", "Our DFT code, r²SCAN relaxation (5 atoms, 400 k-points, 6 steps): 16 s on 4 vCPUs (AMD EPYC).", "Our DFT code, r²SCAN single point with band energies (5 atoms, 512 k-points, bands at 210 k-points): 26 s on 4 vCPUs (AMD EPYC).", "Our DFT code, r²SCAN single point with density of states (5 atoms, 243 k-points, 1,944-point k-mesh for the density of states): 21 s on 4 vCPUs (AMD EPYC).", "Our DFT code, r²SCAN+SOC single point with density of states (5 atoms, 243 k-points, 1,944-point k-mesh for the density of states): 16 s on 16 vCPUs (AMD EPYC).", "Together these used 13 vCPU-minutes."]}}